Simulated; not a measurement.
{"formula": "SrPd3O4", "space_group": "Pm-3n", "property": "vacancy", "of": {"defect": "Sr vacancy", "charge": 0}, "method": {"name": "r²SCAN supercell, relaxed in a fixed cell", "program": "dft", "known_error": "In 25 pure metals the vacancy's energy was 0.3 eV from the measured one on average and up to 1.1 eV off; no alloy or metallic compound was checked, and of magnetic compounds only two oxides, whose O vacancies were 0.3 and 0.9 eV too high."}, "notes": ["It is in a supercell of 64 atoms that repeats every 10.1 Å.", "In the compound the chemical potential of Sr is at most its element's, and wherever it is lower, the vacancy costs less by as much."], "caution": "The crystal's structure or ground state is in some doubt; see the notes after the results.", "values": {"formation_energy_with_its_atom_put_in_its_element_eV": 7.28, "the_same_with_no_atom_moved_eV": 7.73, "element_as": "fcc Sr (space group Fm-3m, ferromagnetic in r²SCAN, unlike the real metal; the moments lower that metal by about 8 meV per Sr atom)", "change_of_net_moment_muB": 0.0}, "structure": {"cell": {"a": 5.844}, "sites": [["Sr", "2a", 0, 0, 0], ["Pd", "6c", 0.25, 0, 0.5], ["O", "8e", 0.25, 0.25, 0.25]], "relaxed_in": "r²SCAN", "starting_structure": "a measured one from the Crystallography Open Database"}, "ground_state": {"method": "r²SCAN", "program": "dft", "energy_above_hull_meV_per_atom": 0, "magnetic_order": "none"}, "notes_on_the_results": {"notes": ["Relaxing moves the nearest atoms: 8 O by 0.02 Å outwards.", "A learned potential (PET-OMat) gave DFT its first guess, and found no other low minimum by pushing the atoms around this vacancy.", "The remaining notes are on the crystal's structure and ground state.", "The ground state's bands, in r²SCAN, touch or overlap only slightly, and that functional can close a real gap."]}, "run_times": {"this_property": ["The learned potential PET-OMat, relaxations of a supercell with a vacancy (63 atoms, 1 defect position): 40 s on 16 vCPUs (AMD EPYC).", "r²SCAN relaxation in a fixed cell, 2 runs (3×3×3 k-mesh, 4 steps): 15 s (63 atoms) and 15 s (64 atoms) on 16 vCPUs (AMD EPYC).", "r²SCAN single point, 4 runs (63 atoms): from 9 s (3×3×3 k-mesh) to 35 s (6×6×6 k-mesh) on 16 vCPUs (AMD EPYC), summing to 84 s.", "r²SCAN single point, 2 runs (16 atoms): 7 s (108 k-points) and 18 s (864 k-points) on 4 vCPUs (AMD EPYC).", "Together these used 43 vCPU-minutes.", "Its runs, timed or not, include those on the perfect crystal, but not any shared ones behind its element's energy."]}}